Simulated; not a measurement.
{"material": "amorphous SiO₂/largely crystalline HfO₂ with an oxide layer of 75% La and 25% B", "family": "dipole layers between amorphous silica and largely crystalline hafnia", "design": {"dopant": "B", "codopant": "La", "share": 75}, "added_cations_1e14_per_cm2": {"B": 1.81, "La": 5.44}, "method": "Learned potentials made this structure. NEP89 quenched the two films, and PET-MAD relaxed them, and then, with every mass set to 25 u, melted the middle of the stack at 5000 K, held it at 3200 K for 4.5 ps, cooled it to 1400 K in 9 ps and then to 100 K, and relaxed it. r²SCAN at 500 eV (PAW, Γ point, dipole correction) then relaxed it for up to 12 steps, towards 0.12 eV/Å. Atoms tagged 0 stayed where the potentials put them, and those tagged 2 moved as one body. The undoped stacks' and crystalline oxides' values were calculated beforehand in the DFT code, with the same PAW files. A threshold shift is the vacuum step of a blank, which is the same stack with a layer of HfO₂, less this stack's.", "check_against_measurements": "This method missed its check: for six elements, differences between mean shifts were 0.32 V off, where 0.25 was allowed and predicting no change gives 0.44. That supports a large change's direction, and not its size. The other quantities are unchecked.", "limits": "There is no silicon channel, gate metal or fixed charge, and the layer was put at the interface by hand. The potentials have no explicit long-range electrostatics. PET-MAD's energies favour large dipoles more than r²SCAN's do, so it probably exaggerates differences between layers. The slab's free faces can set its gap. The melt's height is fixed by an assumed volume for each oxide, which the added thickness mostly repeats.", "note": "This is one small glass. Its step scatters from glass to glass by 0.6 to 1.2 V, depending on the layer, so only the mean of many is a prediction. A state's shares are as the DFT code divides it among the atoms, and another division would give other shares.", "zero_of_the_shifts": "The blank only adds HfO₂ to HfO₂, which should shift nothing, yet its vacuum step lies 0.26 ± 0.05 V from that of the stack with no layer, for an unknown cause. So the zero of these shifts is unsure by about that much, and those from the blank were mostly more negative than the measured ones.", "threshold_shift_of_all_cells_V": {"mean": -0.609, "standard_error": 0.068, "cells": 127, "mean_from_the_stack_with_no_layer": -0.345}, "r2SCAN": {"vacuum_step_hafnia_less_silica_eV": 0.059, "slab_gap_eV": 4.022, "highest_filled_state_shares": {"O": 0.95, "Si": 0.0, "Hf": 0.04, "La": 0.0, "B": 0.0}, "lowest_empty_state_shares": {"O": 0.64, "Si": 0.17, "Hf": 0.01, "La": 0.17, "B": 0.01}, "threshold_shift_V": -1.424, "largest_force_left_eV_per_angstrom": 0.09, "dopants": {"B": {"effective_coordination_number": 2.81, "oxygen_bond_angstrom": 1.368, "share_of_its_oxygens_on_Si": 0.2, "share_of_its_oxygens_on_Hf": 0.2}, "La": {"effective_coordination_number": 4.85, "oxygen_bond_angstrom": 2.392, "share_of_its_oxygens_on_Si": 0.48, "share_of_its_oxygens_on_Hf": 0.44}}, "Si_O_Si_bridges": 41, "oxygens_on_one_Si": 14, "O_O_bonds": 0}, "structure_from_the_learned_potentials": {"cell_angstrom": [10.5, 10.5, 29.0], "elements": "O O O O O Si Si O Si Si Si Si O O O O O O Si O O O Si O Si Si O Si Si O O O O O O Si O O O O Si O O O O Si Si Si O O O Si Si Si O O O O O O O Si O O O Si O O Si Si O O Hf O O O Hf Hf O O O O Hf O O Hf O O Hf O Hf O O O Hf O O O O O Hf Hf O O O O O O O Hf O O O O O O O Hf Hf Hf Hf O O O O O Hf O O Hf Hf O O Hf Hf O O Hf Hf O Hf Hf O O O O La O O La O B B O O O O O La O La La O La", "tags": "00011101110100101100001110110011101000110001010010101100001001111000111112211211212111211122221112222112222221121112112221112222221211211211122111111111111111111111", "positions_angstrom": [[0.65, 7.372, 8.46], [7.923, 1.244, 8.689], [8.606, 9.774, 5.676], [2.925, 4.891, 11.122], [3.147, 1.106, 10.681], [8.227, 6.503, 9.653], [7.054, 9.508, 6.119], [7.14, 6.132, 10.79], [8.156, 2.822, 9.04], [5.285, 6.081, 12.989], [3.577, 5.791, 7.051], [1.559, 6.646, 16.633], [9.646, 9.429, 7.984], [1.666, 3.479, 5.124], [8.878, 7.947, 9.929], [0.365, 2.667, 7.222], [0.509, 4.312, 11.752], [8.782, 6.624, 14.966], [6.63, 6.561, 6.854], [2.725, 1.775, 6.746], [2.504, 6.864, 6.452], [7.392, 6.573, 8.299], [10.415, 10.346, 11.595], [0.571, 1.226, 11.043], [7.048, 4.558, 11.269], [6.426, 0.661, 8.426], [5.565, 0.699, 9.793], [9.697, 4.215, 10.899], [10.016, 9.482, 6.416], [9.395, 3.806, 5.352], [9.506, 2.934, 9.918], [9.442, 5.447, 9.838], [1.354, 6.263, 18.251], [0.58, 0.2, 6.233], [8.371, 3.748, 18.227], [1.262, 1.297, 7.235], [8.175, 3.65, 7.664], [7.003, 2.709, 5.425], [6.992, 3.54, 9.988], [4.684, 7.143, 11.944], [0.353, 3.848, 6.076], [1.536, 0.612, 8.664], [5.041, 6.431, 7.143], [5.225, 2.023, 12.034], [3.737, 4.37, 6.305], [7.456, 7.51, 14.952], [5.783, 1.675, 5.734], [3.136, 2.977, 5.74], [8.466, 4.217, 11.991], [4.432, 2.27, 5.007], [3.043, 7.238, 16.367], [7.929, 3.869, 6.078], [3.028, 4.221, 9.653], [1.746, 1.55, 9.994], [6.676, 9.743, 7.692], [6.801, 7.912, 5.949], [5.627, 1.62, 7.369], [6.175, 0.134, 5.293], [6.55, 6.891, 13.643], [0.434, 5.36, 6.692], [0.163, 8.031, 5.999], [10.226, 8.518, 9.199], [0.52, 9.182, 10.487], [5.84, 4.641, 12.316], [4.342, 3.226, 9.691], [0.928, 6.899, 6.905], [2.892, 5.455, 8.483], [7.207, 5.324, 5.967], [4.629, 1.834, 10.58], [1.887, 4.885, 12.42], [1.812, 3.118, 9.532], [2.234, 3.8, 13.583], [10.141, 2.621, 18.509], [1.549, 0.124, 21.98], [10.294, 8.229, 23.99], [8.548, 6.347, 18.199], [6.721, 2.532, 18.78], [3.297, 1.541, 22.463], [7.571, 9.026, 14.415], [1.993, 0.889, 18.049], [6.798, 0.171, 23.935], [1.429, 1.326, 14.549], [10.295, 6.789, 22.466], [1.513, 3.505, 18.382], [0.51, 7.898, 16.686], [8.474, 5.157, 19.883], [5.045, 7.904, 22.176], [5.1, 3.808, 18.247], [1.68, 0.029, 19.856], [4.343, 5.452, 14.106], [5.046, 9.377, 23.565], [8.557, 5.376, 21.981], [3.296, 0.172, 23.936], [8.543, 7.902, 22.179], [3.345, 2.56, 18.49], [3.31, 1.326, 20.329], [3.304, 3.108, 16.315], [6.792, 8.23, 23.993], [5.046, 2.655, 22.173], [6.797, 5.42, 23.935], [5.046, 4.127, 23.564], [1.603, 5.087, 19.884], [1.744, 6.43, 12.823], [10.299, 5.42, 23.94], [3.296, 5.422, 23.938], [3.297, 8.232, 23.991], [8.557, 0.124, 21.981], [1.548, 5.374, 21.981], [10.298, 0.17, 23.938], [10.133, 7.671, 18.516], [10.232, 6.564, 20.3], [8.546, 2.653, 22.178], [10.364, 1.298, 20.175], [2.678, 9.769, 14.245], [1.225, 5.282, 15.809], [1.545, 7.902, 22.18], [6.605, 7.232, 16.317], [1.535, 3.263, 15.465], [3.294, 6.792, 22.465], [6.794, 6.791, 22.466], [1.546, 9.377, 23.566], [5.183, 6.475, 18.407], [6.87, 6.571, 20.303], [5.042, 1.262, 18.334], [5.051, 0.128, 21.98], [10.298, 2.98, 23.988], [8.546, 9.376, 23.565], [6.794, 2.981, 23.989], [1.549, 2.652, 22.176], [1.548, 4.126, 23.565], [8.594, 10.338, 19.769], [3.298, 2.98, 23.99], [3.25, 9.374, 19.427], [4.965, 5.219, 19.92], [6.795, 1.543, 22.465], [6.815, 9.251, 20.071], [6.763, 1.265, 20.339], [8.549, 4.126, 23.565], [5.079, 10.322, 19.805], [3.247, 6.383, 20.404], [6.766, 7.795, 18.505], [10.297, 1.539, 22.464], [5.047, 5.377, 21.979], [6.76, 3.989, 20.178], [8.523, 8.91, 18.262], [5.402, 9.201, 18.002], [6.877, 9.135, 12.365], [3.322, 3.942, 20.002], [0.047, 9.29, 19.677], [2.718, 8.257, 12.149], [8.86, 10.236, 11.772], [1.575, 0.157, 13.965], [4.063, 10.253, 14.039], [6.475, 3.915, 15.498], [4.631, 9.691, 12.953], [10.272, 2.94, 16.412], [4.547, 0.559, 14.98], [0.816, 10.03, 12.947], [8.605, 4.696, 16.007], [10.2, 4.037, 19.987], [4.795, 5.481, 16.412], [3.477, 9.567, 16.945], [8.434, 1.266, 18.373], [4.893, 2.897, 14.154]]}, "structure_after_r2SCAN": {"cell_angstrom": [10.5, 10.5, 29.0], "elements": "O O O O O Si Si O Si Si Si Si O O O O O O Si O O O Si O Si Si O Si Si O O O O O O Si O O O O Si O O O O Si Si Si O O O Si Si Si O O O O O O O Si O O O Si O O Si Si O O Hf O O O Hf Hf O O O O Hf O O Hf O O Hf O Hf O O O Hf O O O O O Hf Hf O O O O O O O Hf O O O O O O O Hf Hf Hf Hf O O O O O Hf O O Hf Hf O O Hf Hf O O Hf Hf O Hf Hf O O O O La O O La O B B O O O O O La O La La O La", "tags": "00011101110100101100001110110011101000110001010010101100001001111000111112211211212111211122221112222112222221121112112221112222221211211211122111111111111111111111", "positions_angstrom": [[0.65, 7.372, 8.46], [7.923, 1.244, 8.689], [8.606, 9.774, 5.676], [2.854, 4.855, 11.112], [3.148, 1.173, 10.68], [8.224, 6.501, 9.658], [7.054, 9.508, 6.119], [7.098, 6.122, 10.727], [8.13, 2.824, 9.041], [5.142, 6.316, 12.636], [3.577, 5.791, 7.051], [1.324, 6.849, 16.281], [9.646, 9.429, 7.984], [1.666, 3.479, 5.124], [8.874, 7.942, 9.914], [0.365, 2.667, 7.222], [0.439, 4.189, 11.772], [8.598, 6.825, 14.571], [6.63, 6.561, 6.854], [2.725, 1.775, 6.746], [2.504, 6.864, 6.452], [7.392, 6.573, 8.299], [10.311, 10.439, 11.515], [0.578, 1.276, 11.014], [6.954, 4.568, 11.216], [6.426, 0.661, 8.426], [5.532, 0.674, 9.764], [9.624, 4.194, 10.926], [10.016, 9.482, 6.416], [9.395, 3.806, 5.352], [9.464, 2.93, 9.923], [9.43, 5.442, 9.873], [1.171, 6.495, 17.906], [0.58, 0.2, 6.233], [8.178, 3.951, 17.911], [1.262, 1.297, 7.235], [8.175, 3.65, 7.664], [7.003, 2.709, 5.425], [6.939, 3.529, 9.944], [4.489, 7.265, 11.516], [0.353, 3.848, 6.076], [1.536, 0.612, 8.664], [5.041, 6.431, 7.143], [5.337, 2.003, 11.956], [3.737, 4.37, 6.305], [7.28, 7.721, 14.593], [5.783, 1.675, 5.734], [3.136, 2.977, 5.74], [8.35, 4.203, 11.975], [4.432, 2.27, 5.007], [2.798, 7.443, 15.98], [7.929, 3.869, 6.078], [3.009, 4.227, 9.64], [1.748, 1.581, 9.974], [6.676, 9.743, 7.692], [6.801, 7.912, 5.949], [5.627, 1.62, 7.369], [6.175, 0.134, 5.293], [6.387, 7.197, 13.242], [0.434, 5.36, 6.692], [0.163, 8.031, 5.999], [10.216, 8.518, 9.202], [0.474, 9.23, 10.478], [5.674, 4.763, 12.161], [4.34, 3.25, 9.669], [0.928, 6.899, 6.905], [2.892, 5.455, 8.483], [7.207, 5.324, 5.967], [4.635, 1.86, 10.544], [1.785, 4.899, 12.375], [1.808, 3.127, 9.459], [2.224, 3.894, 13.564], [9.926, 2.801, 18.164], [1.367, 0.309, 21.627], [10.112, 8.414, 23.637], [8.37, 6.548, 17.85], [6.539, 2.744, 18.456], [3.115, 1.726, 22.11], [7.397, 9.277, 14.176], [1.799, 1.07, 17.701], [6.616, 0.356, 23.582], [1.22, 1.488, 14.458], [10.113, 6.974, 22.113], [1.329, 3.686, 17.824], [0.274, 8.095, 16.324], [8.3, 5.353, 19.539], [4.863, 8.089, 21.823], [4.929, 4.019, 17.963], [1.484, 0.226, 19.527], [4.135, 5.867, 13.782], [4.864, 9.562, 23.212], [8.375, 5.56, 21.627], [3.114, 0.356, 23.583], [8.361, 8.086, 21.825], [3.19, 2.742, 18.164], [3.118, 1.522, 19.982], [3.24, 3.274, 16.061], [6.61, 8.415, 23.64], [4.864, 2.84, 21.82], [6.615, 5.605, 23.582], [4.864, 4.312, 23.21], [1.419, 5.311, 19.529], [1.467, 6.435, 12.657], [10.117, 5.605, 23.587], [3.114, 5.607, 23.585], [3.115, 8.416, 23.638], [8.375, 0.309, 21.627], [1.366, 5.559, 21.628], [10.116, 0.354, 23.585], [9.929, 7.88, 18.171], [10.042, 6.759, 19.945], [8.364, 2.838, 21.825], [10.186, 1.496, 19.834], [2.476, 9.951, 14.116], [0.956, 5.455, 15.522], [1.363, 8.087, 21.826], [6.432, 7.397, 15.955], [1.35, 3.424, 15.439], [3.112, 6.977, 22.112], [6.612, 6.976, 22.113], [1.364, 9.562, 23.212], [4.981, 6.698, 18.074], [6.689, 6.748, 19.941], [4.862, 1.457, 18.005], [4.869, 0.313, 21.627], [10.116, 3.165, 23.634], [8.364, 9.56, 23.212], [6.612, 3.166, 23.636], [1.367, 2.837, 21.823], [1.366, 4.311, 23.212], [8.397, 10.53, 19.433], [3.116, 3.165, 23.636], [3.058, 9.568, 19.113], [4.78, 5.417, 19.573], [6.613, 1.728, 22.111], [6.628, 9.421, 19.743], [6.58, 1.436, 19.988], [8.368, 4.311, 23.212], [4.907, 10.508, 19.466], [3.062, 6.577, 20.042], [6.58, 7.995, 18.16], [10.116, 1.724, 22.11], [4.865, 5.562, 21.626], [6.594, 4.168, 19.871], [8.326, 9.12, 17.926], [5.223, 9.405, 17.666], [6.676, 9.575, 12.166], [3.081, 4.142, 19.627], [-0.138, 9.492, 19.322], [2.53, 8.266, 12.164], [8.743, 10.435, 11.487], [1.34, 0.315, 13.887], [3.844, 10.409, 13.857], [6.264, 4.148, 15.219], [4.39, 9.774, 12.806], [9.971, 3.086, 16.095], [4.366, 0.748, 14.744], [0.532, 10.138, 12.951], [8.413, 4.903, 15.666], [10.066, 4.234, 19.6], [4.585, 5.718, 16.087], [3.244, 9.753, 16.68], [8.248, 1.46, 18.048], [4.679, 3.057, 13.987]]}, "run_times": ["melt and quench of 2 cells with the learned potential PET-MAD, 64 runs (164 atoms): 2,073 to 5,187 s each on 4 vCPUs (AMD EPYC, Intel Xeon).", "r²SCAN relaxation, 127 runs (164 atoms): 141 to 1,256 s each on 16 vCPUs (AMD EPYC, Intel Xeon).", "HSE06 single point, 4 runs (164 atoms): 614 to 1,033 s each on 16 vCPUs (Intel Xeon)."]}